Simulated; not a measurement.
{"formula": "Na3CeSn2Se6", "space_group": "C2/m", "property": "orbital make-up of the electronic states", "method": {"name": "r²SCAN+rVV10, with Löwdin's projections of the states", "program": "our DFT code", "known_error": "In our tests on 61 crystals, our DFT code and VASP agreed within 0.05 eV on a centre and 1 point on a share nine times in ten, but another choice of orbitals often changes a share by 10 to 60% of itself, and typically moves a centre by 0.1 eV, or by 0.3 for an early metal's d and 0.7 for a metal's p."}, "notes": ["Our DFT code projects the states on free atoms' orbitals, made orthogonal by Löwdin's method, and our own script averages over energy, so counts and shares are approximate.", "A shell's centre is the mean energy of the middle 80% of its filled states, over all its element's atoms, and its marks are the means around their 10% and 90% points. Its count includes its share of the bonds, so a formally empty shell has one too.", "Energies are from the Fermi level, and states are counted down to −12 eV, or −17 for Ce 5d, Sn 5s, Sn 5p and Se 4p. A shell may have gaps between its marks, so its centre is a mean and needn't be a level. Weight in a distant band can pull a mark far out, and the centre too.", "Densities of states are of both spins, and are converged to about 5%, except beside narrow peaks and in dips. Those at the Fermi level are averaged over about 0.1 eV, so beside a steep edge they take in its tail.", "The rest of the states lies in shells that aren't named, such as most elements' outer s, or in no orbital, as between the atoms. Most metals' empty p shells aren't projected on, so their neighbours' counts and shares take in part of that weight.", "The d shell of Ce is wide enough to take in part of the neighbours' states, so its weight in the filled states and at the Fermi level can be too high.", "These states are calculated without spin–orbit coupling, which would split Ce 4f, Se 4p and Sn 5p.", "The remaining notes are on the crystal's structure and ground state.", "r²SCAN leaves the 4f electron of trivalent Ce at the Fermi level, which can make an insulator a metal. A partly filled 4f shell has several states in r²SCAN, and a calculation can end in one that is up to 0.1 eV per atom above the lowest."], "caution": "The crystal's structure or ground state is in some doubt; see the notes after the results.", "structure": {"cell": {"a": 7.222, "b": 12.494, "c": 7.251, "beta": 109.33}, "sites": [["Na", "2a", 0, 0, 0], ["Na", "4g", 0, 0.3288, 0], ["Ce", "2d", 0, 0.5, 0.5], ["Sn", "4h", 0, 0.1658, 0.5], ["Se", "4i", 0.248, 0, 0.7354], ["Se", "8j", 0.2431, 0.3346, 0.7338]], "relaxed_in": "r²SCAN+rVV10", "starting_structure": "a calculated one from the Alexandria database"}, "values": {"filled_shells": {"Ce 5d": {"electrons_per_atom": 2.1, "centre_eV": null, "lower_mark_eV": null, "upper_mark_eV": -0.6}, "Ce 4f": {"electrons_per_atom": 1.0, "centre_eV": -1.01, "lower_mark_eV": -2.3, "upper_mark_eV": 0.0}, "Sn 5s": {"electrons_per_atom": 1.7, "centre_eV": -5.83, "lower_mark_eV": -9.4, "upper_mark_eV": -0.3}, "Sn 5p": {"electrons_per_atom": 1.8, "centre_eV": null, "lower_mark_eV": null, "upper_mark_eV": -2.5}, "Se 4p": {"electrons_per_atom": 4.7, "centre_eV": -2.48, "lower_mark_eV": -4.5, "upper_mark_eV": -1.3}}, "states_at_the_fermi_level_per_eV_per_atom": 0.45, "mean_states_per_eV_per_atom_in_ranges_from_the_fermi_level": {"−1.5 to 0 eV": 0.33, "−0.3 to 0 eV": 0.46, "0 to 0.3 eV": 0.39, "0 to 1.5 eV": 0.83}, "shares_at_the_fermi_level_percent": {"Se 4p": 38, "Ce 4f": 31, "Sn 5s": 22, "Ce 5d": 5, "Sn 5p": 1, "the rest": 3}, "states_at_the_fermi_level_per_eV_per_atom_of_its_element": {"Ce 5d": 0.28, "Ce 4f": 1.64, "Sn 5s": 0.59, "Sn 5p": 0.024, "Se 4p": 0.34}}, "ground_state": {"method": "r²SCAN+rVV10", "program": "our DFT code", "energy_above_hull_meV_per_atom": 41, "magnetic_order": "antiferromagnetic"}, "notes_on_the_results": {"notes": ["Part of Ce 5d lies far down, among the s bands, which pull its lower mark down to −12.2 eV, and can pull its centre too, which comes out at −3.72 eV, so neither is given as a value.", "Part of Sn 5p lies far down, among the s bands, which pull its lower mark down to −12.7 eV, and can pull its centre too, which comes out at −4.64 eV, so neither is given as a value.", "Within 1.5 eV of the Fermi level the density of states, per eV and atom and averaged over about 0.1 eV, is highest (1.76) at +0.70 eV. It stays above half of that from +0.33 to +0.83 eV. Unaveraged, it is under 0.002, as in a gap or a very light band, from about −1.21 to −0.81 eV.", "The remaining notes are on the crystal's structure and ground state.", "Only some starts reach its moments, and DFT often gives such a metal moments that the real one lacks, so this one's may not be real."]}, "run_times": {"this_property": ["Our DFT code, r²SCAN+rVV10 single point with density of states (24 atoms, 108 k-points, 605-point k-mesh for the density of states, spin-polarised): 5.9 min on 16 vCPUs (Intel Xeon)."]}}